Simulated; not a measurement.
{"formula": "Ag2CdSnS4", "space_group": "I-42m", "property": "point defect", "of": {"defect": "Cd on Ag's site"}, "method": {"name": "HSE06 supercell at one k-point, with the atoms held where r²SCAN+rVV10 left them after a search in PBEsol, and corrected for its size", "program": "VASP 6.6.1, with our DFT code for the band gap and the permittivities, and pydefect 0.10.1 for the correction", "known_error": "This sort of defect wasn't checked systematically, but donors' levels deeper than 0.1 eV were 0.3 eV from measured ones on average, and anion vacancies' 0.5 eV."}, "notes": ["Charges from +1 to −1 were calculated, in a supercell of 48 atoms whose images lie 10.8 Å apart. There, at one mean-value k-point, away from Γ, VASP relaxed seven defect structures with PBEsol, and then, with r²SCAN+rVV10, the best at each charge that the defect held. A relaxation stops, often at its first step in the second functional, once it is predicted to gain under 4 meV more in the first or 8 meV in the second, and that gain is counted. One that runs out of steps may have up to 50 meV left. The size correction (after Kumagai and Oba) uses a static permittivity of 9.0 to 10.2 by axis.", "Only the nearest neighbours are listed, so longer bonds may be left out.", "A shallow level's depth isn't the hybrid's own, since the model takes its mass and permittivity from the study in r²SCAN.", "The remaining notes are on the crystal's structure and ground state.", "r²SCAN+rVV10 puts Cu's and Ag's filled d levels too high, so such a compound's gap is typically 0.6 to 1.1 eV too narrow, and can close."], "caution": "Some of these results are doubtful; see the notes after them.", "structure": {"cell": {"a": 5.705, "c": 11.887}, "sites": [["Ag", "4d", 0, 0.5, 0.25], ["Cd", "2a", 0, 0, 0], ["Sn", "2b", 0, 0, 0.5], ["S", "8i", 0.24, 0.24, 0.3784]], "relaxed_in": "r²SCAN+rVV10", "starting_structure": "a calculated one from the Alexandria database"}, "values": {"host_band_gap_eV": 1.31, "stable_charges": [1, 0], "further_charges_may_be_stable": true, "transition_levels": [{"charges": "+1/0", "above_valence_band_eV": 1.29, "below_conduction_band_eV": 0.02, "kind": "shallow donor"}]}, "ground_state": {"method": "r²SCAN+rVV10", "program": "our DFT code", "energy_above_hull_meV_per_atom": 13, "magnetic_order": "none"}, "notes_on_the_results": {"notes": ["VASP then ran HSE06 on two of the defect's structures and on the perfect cell, with the atoms held. Those are the states that were stable in r²SCAN or might become so, and the hybrid hasn't tested any other charge. The valence-band top is the perfect cell's highest level, moved by r²SCAN's step from its k-point to the true top, and the gap of 1.3 eV is HSE06's by our DFT code. These values leave out spin–orbit coupling, which narrows the ground state's gap by 0.03 eV.", "As the Fermi level rises through the gap, the defect's charge goes from +1 to 0. (+1/0) is shallow: no deeper state of its electron was found, and a hydrogen-like model with a calculated band mass of 0.15 free-electron masses binds it by roughly 0.021 eV. No negative state was found to be stable in the gap.", "Counting from the valence-band top, the study from r²SCAN+rVV10's energies, in the same gap, has (+1/0) shallow, about 0.021 eV from the conduction-band bottom by a hydrogen-like model.", "At a charge of +1, it has 4 S at 2.56 Å, where Ag had 4 S at 2.53 Å.", "In HSE06 some of the charge is in a band at a charge of 0, so that state is left out.", "At a charge of −1 the extra electrons spread widely from each of the search's usual starting structures that settled in PBEsol, whose conduction band lies too low. So three distorted starting structures were relaxed again at a k-point where that band lies 0.22 eV higher. None gave a settled structure with those electrons localised in the gap. A DX centre isn't ruled out.", "These further numbers aren't settled. A state at a charge of 0 isn't counted, since some of the charge is in a band. If it is counted, then by HSE06's own states, at +1 and 0, (+1/0) lies 0.61 eV inside the conduction band. The energy of so spread an electron depends on the cell. At its one k-point, the perfect crystal's lowest empty level lies 0.96 eV above the conduction-band bottom, and the electron gains up to 0.11 eV by exchange with itself.", "The remaining notes are on the crystal's structure and ground state.", "Another structure of this formula, one from OQMD in space group Pc, lies 7 meV per atom below the crystal."]}, "run_times": {"this_property": ["Our DFT code, r²SCAN single point, 2 runs (8 atoms): 8 s (75 k-points) and 12 s (200 k-points) on 4 vCPUs (AMD EPYC).", "Our DFT code, r²SCAN single point with band energies, 3 runs (8 atoms): from 11 s (5×5×5 k-mesh, bands at 4 k-points) to 25 s (147 k-points, bands at 70 k-points) on 4 vCPUs (AMD EPYC), summing to 48 s.", "Our DFT code, HSE06 single point with band energies (8 atoms, 75 k-points, bands at 1 k-point): 40 s on 16 vCPUs (AMD EPYC).", "Our DFT code, r²SCAN DFPT Γ-point phonons, permittivity and Born charges with their ground state (8 atoms, 200 k-points, 600-point k-mesh for the density and further k-points of its own for the field's response): 59 s on 16 vCPUs (AMD EPYC).", "pydefect, finite-size charge corrections, 11 runs: 2 to 4 s each on 4 vCPUs (AMD EPYC), summing to 33 s.", "Its runs, timed or not, include those on the perfect crystal, and the semilocal search for the defect's structures."]}}